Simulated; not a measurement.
{"formula": "K2F13", "space_group": "P-1", "property": "relaxed structure and formation energy", "method": {"name": "r²SCAN", "program": "dft", "known_error": "On oxides and halides in our tests, it missed measured formation enthalpies by 0.07 eV per atom and volumes by 1% on average. Its competing phases and elements may have used any of our builds. Put on one zero, their energies agreed within 0.13 meV per atom in nine of ten, but about one magnetic run in fifty ended in another state."}, "notes": ["DFT took every step of the relaxation. No distortion of lower symmetry was looked for, except any that an order of spins or orbitals brings, so the crystal may be unstable against one.", "The hull is built from a list of measured and predicted phases of these elements, in the same method. Most of those were relaxed by a learned potential and then loosely by DFT, which in a few left the potential's cell as it was.", "A label such as F1 counts that element's sites, in the structure's order.", "The formation energy is relative to bcc K and F₂ molecules.", "DFT overbinds the F₃⁻ ion. In our test of the free ion, F⁻ and F₂ bind by 1.03 eV in CCSD(T), but by 1.76 in r²SCAN and 1.24 in HSE06. So a crystal that holds it can seem more stable than it is, by about that difference for each ion. In our tests on three salts of Br₃⁻ and I₃⁻, which are measured from the solid halogens, r²SCAN and HSE06 differed by under 0.1 eV, against 0.6 to 0.7 for those of F₃⁻.", "Where the moments lie on non-metals, the gap in r²SCAN can be far narrower than a hybrid functional's.", "r²SCAN can choose the wrong magnetic order, or give one to a crystal that really has none."], "caution": "Some of these results are doubtful; see the notes after them.", "values": {"formation_energy_eV_per_atom": -0.811, "energy_above_hull_meV_per_atom": 50, "cohesive_energy_eV_per_atom": 1.69, "band_gap_eV": 1.99, "gap_is_direct": false, "least_direct_gap_eV": 2.07, "density_g_per_cm3": 2.25, "volume_Å3_per_atom": 16.0, "magnetic_order": "ferromagnetic", "kind_of_order_is_decided_in_this_method": false, "net_moment_μB_per_formula_unit": 1.0, "dimensions_of_bonding": 3, "is_polar": false, "nearest_neighbours_Å": {"F–F": 1.41, "K–F": 2.67}, "neighbours": {"K": "11 F at 2.67 to 3.37 Å [3 more F at 3.58 to 3.68 Å]", "F1": "2 F at 1.72 Å (180° apart) and 2 K at 2.67 Å", "F2": "1 F at 1.96 Å and 3 K (1 at 2.72, 1 at 2.75 and 1 at 2.76 Å)", "F3 and F4": "1 F at 1.41 to 1.43 Å and 2 K at 2.97 to 3.37 Å", "F5": "1 F at 1.43 Å", "F6": "1 F at 1.72 Å and 2 K at 2.68 and 2.71 Å", "F7": "1 F at 1.41 Å and 1 K at 2.86 Å"}, "lowest_mixture_of_other_formulas": [{"formula": "KF3", "space_group": "Pnma", "share_of_atoms": 0.533, "formation_energy_eV_per_atom": -1.571, "structure_is_by_analogy": true}, {"formula": "F2", "space_group": "C2/c", "share_of_atoms": 0.467, "formation_energy_eV_per_atom": -0.048, "structure_is_from": "the Materials Project"}], "energy_above_that_mixture_meV_per_atom": 50}, "structure": {"cell": {"a": 4.652, "b": 6.354, "c": 8.203, "alpha": 83.25, "beta": 89.2, "gamma": 94.51}, "sites": [["K", "2i", 0.341, 0.9659, 0.2594], ["F", "1a", 0, 0, 0], ["F", "2i", 0.1544, 0.9633, 0.5753], ["F", "2i", 0.1543, 0.4482, 0.2313], ["F", "2i", 0.2284, 0.3154, 0.5904], ["F", "2i", 0.2577, 0.5414, 0.5895], ["F", "2i", 0.2626, 0.8352, 0.9633], ["F", "2i", 0.3849, 0.4063, 0.1303]], "relaxed_in": "r²SCAN", "before_relaxation": {"source": "a calculated one from the Alexandria database", "space_group": "P-1", "cell": {"a": 5.302, "b": 6.22, "c": 7.688, "alpha": 75.36, "beta": 82.79, "gamma": 87.91}, "sites": [["K", "2i", 0.311, 0.8242, 0.2754], ["F", "1a", 0, 0, 0], ["F", "2i", 0.1418, 0.9928, 0.5725], ["F", "2i", 0.1482, 0.4146, 0.1828], ["F", "2i", 0.2095, 0.2874, 0.5932], ["F", "2i", 0.2704, 0.5144, 0.6306], ["F", "2i", 0.2971, 0.9216, 0.9178], ["F", "2i", 0.3924, 0.3131, 0.1363]]}}, "notes_on_the_results": {"notes": ["The lowest orders that were compared lie within 1 meV per magnetic atom of each other, so in this method the crystal would order only below about 10 K, if at all, unless other pairs of spins couple more strongly.", "The crystal's relaxation moved far from the starting structure.", "Started from a learned potential's guess instead, DFT relaxes the crystal into another form, which isn't clearly lower.", "Another structure of this formula, one from Alexandria in space group P-1 too but with its atoms arranged differently, lies 5 meV per atom below the crystal. That structure has a formation energy of −0.816 eV per atom and 17.1 Å³ per atom, and is listed with 15 atoms in its primitive cell. On its own mesh of k-points, that structure's gap is 2.5 eV in r²SCAN (a full calculation may find another magnetic order, and a gap that differs by about 1 eV).", "The magnetic order is undecided, since the lowest states are too close to rank with confidence.", "The band gap is indirect, from the zone-boundary point k = (0, 0, 0.5) to the zone-boundary point k = (0.5, −0.5, 0). Both edges of the gap belong to the minority spin. The least direct gap within one spin lies at the zone-boundary point k = (0, 0.5, 0.5). Here k is in the reciprocal axes of the conventional cell."]}, "run_times": {"relaxation_and_ground_state": ["The learned potential PET-MAD, first guess at the structure, which DFT may not use (15 atoms): 14 s on 4 vCPUs (AMD EPYC).", "r²SCAN single point, 30 runs (spin-polarised): from 4 s (30 atoms, 18 k-points, light settings) to 32 s (30 atoms, 45 k-points, light settings) on 16 vCPUs, summing to 5.8 min.", "r²SCAN single point, 16 runs (15 atoms, light settings): from 10 s (36 k-points) to 30 s (32 k-points, spin-polarised) on 4 vCPUs, summing to 5.4 min.", "r²SCAN relaxation, 12 runs (spin-polarised): from 8 s (15 atoms, 32 k-points, 2 steps) to 2.7 min (30 atoms, 24 k-points, 29 steps) on 16 vCPUs, summing to 9.7 min.", "r²SCAN single point (15 atoms, 30 k-points, spin-polarised, light settings): 3.6 min on 4 vCPUs (Intel Xeon).", "r²SCAN single point (15 atoms, 90 k-points, spin-polarised, light settings): 61 s on 16 vCPUs (Intel Xeon).", "r²SCAN single point with band energies, 2 runs (15 atoms, 168 k-points, spin-polarised): 25 s (bands at 154 k-points) and 35 s (bands at 51 k-points) on 16 vCPUs (Intel Xeon).", "Together these used 5.3 vCPU-hours."]}}